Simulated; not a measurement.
{"material": "amorphous Hf₅₅Al₂₅Si₁₃Ti₇ oxide", "nominal_atomic_percent": {"Al": 8.7, "Hf": 19.13, "O": 65.22, "Si": 4.52, "Ti": 2.43}, "how_its_cells_were_made": "The learned potential PET-MAD-S 1.6 cooled 6 melts of about 99 atoms (starting temperature 3600 to 4300 K) at 80 to 96 K/ps, with its pressure corrected to DFT's, to 45% of their starting temperature, and then to 300 K in a few ps. VASP, in r²SCAN+rVV10 without spin, then relaxed each glass's atoms and volume at 0 K. Springs kept the hot anions from pairing. So fast a quench leaves more disorder than a real glass has, and the composition may really crystallise or unmix.", "cell": "Number 4 of 6. One cell's values scatter about the glass's.", "atoms_in_the_cell": {"Al": 8, "Hf": 19, "O": 64, "Si": 4, "Ti": 3}, "structure": {"method": "A learned potential's quench, last relaxed in r²SCAN+rVV10 by our DFT code.", "cubic_cell_side_angstrom": 10.512, "positions_angstrom": {"Al": [[8.71, 0.44, 6.88], [6.45, 1.68, 0.43], [6.66, 6.88, 3.04], [3.68, 0.27, 4.74], [2.12, 9.25, 7.26], [4.34, 5.3, 2.58], [7.33, 3.35, 7.59], [5.92, 1.61, 3.69]], "Hf": [[9.82, 4.39, 9.49], [1.61, 1.78, 9.27], [5.18, 4.4, 5.81], [4.0, 7.56, 5.45], [10.07, 2.25, 1.55], [1.54, 4.4, 7.19], [6.71, 8.85, 9.58], [0.49, 7.55, 5.08], [0.49, 4.43, 4.15], [6.68, 5.13, 10.42], [1.18, 10.17, 2.94], [8.4, 2.38, 4.73], [3.63, 8.33, 2.15], [4.29, 6.93, 8.58], [2.22, 4.97, 0.53], [3.43, 1.92, 2.17], [9.73, 6.03, 1.72], [8.82, 9.04, 2.32], [4.02, 10.3, 9.76]], "O": [[7.97, 3.73, 9.11], [0.99, 4.74, 2.26], [5.55, 0.07, 4.58], [1.89, 9.05, 1.28], [8.27, 1.61, 0.42], [3.66, 1.55, 8.63], [1.47, 0.8, 7.35], [5.79, 8.29, 5.71], [1.2, 2.99, 5.64], [7.82, 8.2, 8.12], [7.16, 5.93, 4.43], [9.92, 1.04, 5.67], [2.92, 1.13, 0.38], [1.41, 1.69, 2.42], [5.65, 3.0, 7.39], [7.22, 4.89, 6.71], [4.89, 6.18, 6.74], [5.74, 3.13, 10.24], [9.13, 6.81, 6.19], [3.34, 10.24, 3.01], [7.98, 7.1, 1.88], [10.4, 8.26, 9.15], [9.2, 4.32, 5.3], [8.53, 6.11, 9.55], [10.25, 8.96, 3.8], [4.92, 5.09, 9.25], [2.64, 6.76, 9.82], [1.79, 0.55, 4.77], [5.97, 5.44, 1.86], [0.56, 8.77, 6.58], [2.29, 9.47, 9.06], [6.03, 0.36, 9.87], [3.19, 6.36, 1.73], [10.27, 7.93, 1.3], [7.66, 1.14, 3.44], [0.7, 3.22, 0.17], [2.85, 7.51, 7.2], [0.48, 5.93, 0.08], [10.02, 6.19, 3.71], [4.07, 1.96, 4.13], [4.72, 9.05, 0.72], [8.29, 9.57, 0.34], [8.61, 0.19, 8.57], [4.96, 7.41, 3.35], [3.5, 4.0, 6.97], [8.02, 2.05, 6.73], [2.57, 3.83, 9.27], [3.43, 9.59, 6.02], [1.33, 5.63, 5.57], [3.56, 3.86, 1.74], [9.92, 0.24, 2.1], [4.96, 8.86, 8.54], [5.51, 1.59, 1.93], [0.05, 0.77, 10.2], [6.07, 7.03, 10.0], [0.33, 3.05, 8.18], [7.83, 9.94, 5.85], [6.46, 3.09, 4.63], [0.11, 5.6, 8.05], [7.23, 8.71, 3.58], [4.12, 5.14, 4.31], [9.8, 2.93, 3.38], [8.89, 4.3, 0.98], [2.29, 7.95, 4.12]], "Si": [[6.64, 9.4, 4.97], [0.98, 1.37, 5.91], [8.2, 5.6, 5.6], [9.0, 0.36, 10.09]], "Ti": [[4.42, 3.27, 8.72], [9.27, 7.17, 8.18], [1.15, 7.95, 10.35]]}}, "density": {"method": "The volume that VASP's r²SCAN+rVV10 gave after the learned potential's quench.", "known_error": "It was 4% from the measured density (root mean square) in 45 oxide glasses and dense films.", "g_per_cm3": 6.99}, "thermal_conductivity": {"method": "Calculated by the harmonic theory of Allen and Feldman, in r²SCAN+rVV10 without spin, by our plane-wave PAW DFT code. That relaxed the cell's atoms again at its volume, to 0.003 eV/Å, and found its force constants by perturbation theory, at 500 eV and Γ. They were interpolated to 4×4×4 wavevectors, with the long-ranged forces of the Born charges. A mode's diffusivity sums its couplings to the others by the heat flux, and we gave that sum's delta function a Gaussian's standard deviation of 1.3 meV, which is four spacings of the lower half of the modes. The modes have Bose–Einstein statistics, and the structure is frozen at every temperature. Anharmonicity, the long free paths of sound waves, any electrons' heat and a film's interfaces are left out.", "known_error": "It usually reads low, and it failed its check on films. For about 55 bulk oxide glasses at room temperature, it gave a median 0.8 of the measured value, and 0.65 to 1.1 for eight in ten. About a quarter of those were measured as diffusivities, which we multiplied by our own heat capacities. For 19 oxide and nitride films the median was 0.8 too, but that range was 0.5 to 1.6, and it predicted the changes between one laboratory's films no better than assuming none. In–Zn and In–Ga–Zn oxides read 0.45 to 0.75, and no oxide of Hf or Zr could be checked. Other temperatures are nearly unchecked, and the cold values can be much lower still, as Si₃N₄'s was at 100 K.", "at_300_k_w_per_m_k": 0.841, "along_x_y_and_z_at_300_k_w_per_m_k": [0.863, 0.816, 0.844], "by_temperature_w_per_m_k": {"100 K": 0.377, "150 K": 0.543, "200 K": 0.673, "250 K": 0.77, "300 K": 0.841, "400 K": 0.933, "500 K": 0.985, "600 K": 1.02}}, "dielectric_response": {"method": "Perturbation theory in r²SCAN+rVV10 by our DFT code, on a shifted 2×2×2 mesh, with the ions' part from the harmonic modes at Γ. One soft mode can dominate that part in a cell.", "known_error": "These weren't themselves checked against measurements. In 356 oxide cells both constants were a median 2% above those of a method in VASP, whose static constant erred by about 25% against measured oxides. That one was 1.6 to 1.8 times too high for five of nine films with much La or Zr, and only 0.4 to 0.6 of the four highest measured constants, those of Nb₂O₅, SrTa₂O₆, LaLuO₃ and a bismuth borate.", "electronic_dielectric_constant": 3.91, "static_dielectric_constant": 18.0, "mean_born_charges_e": {"Al": 3.02, "Hf": 4.84, "O": -2.26, "Si": 3.59, "Ti": 4.79}}, "run_times": ["r²SCAN+rVV10 relaxation, perturbation theory with a field and Allen–Feldman sums in our DFT code (98 atoms): 688 s on 16 vCPUs (AMD EPYC)."]}